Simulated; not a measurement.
{"formula": "HgO2", "space_group": "C2/m", "property": "electric field gradients and quadrupole couplings", "method": {"name": "r²SCAN+rVV10", "program": "dft", "known_error": "These runs use's own PAW data, which differ from the ground state's."}, "notes": ["The gradients are for atoms at rest. Vzz is the tensor's principal value of largest size. A coupling is the size of eQVzz/h, for the isotope's tabulated quadrupole moment Q (Stone, IAEA, INDC(NDS)-0833, 2021).", "Spin–orbit coupling is left out, which can move the gradients at and beside Hg. In our tests it moved some heavy elements' by next to nothing, and Bi's in Bi₂Se₃ by over half.", "We haven't compared a gradient at Hg with measurement, so the known error doesn't cover it."], "caution": "The crystal's structure or ground state is in some doubt; see the notes after the results.", "structure": {"cell": {"a": 4.686, "b": 4.914, "c": 4.093, "beta": 115.04}, "sites": [["Hg", "2a", 0, 0, 0], ["O", "4i", 0.4796, 0, 0.313]], "relaxed_in": "r²SCAN+rVV10", "starting_structure": "a calculated one from the Materials Project"}, "values": {"sites": {"Hg": {"Vzz_1e21_V_per_m2": -51.3, "asymmetry": 0.7, "Vzz_axis": "towards a neighbouring O", "isotope": "201Hg", "quadrupole_coupling_size_MHz": 480, "highest_NQR_line_MHz": 259}, "O": {"Vzz_1e21_V_per_m2": 26.2, "asymmetry": 0.68, "isotope": "17O", "quadrupole_coupling_size_MHz": 16.2, "highest_NQR_line_MHz": 4.52}}}, "ground_state": {"method": "r²SCAN+rVV10", "program": "dft", "energy_above_hull_meV_per_atom": 320, "magnetic_order": "none"}, "notes_on_the_results": {"notes": ["The remaining notes are on the crystal's structure and ground state.", "Another structure of this formula, a measured one (COD 1539442) in space group Pbca, lies 18 meV per atom below the crystal.", "At its size, the gap in r²SCAN+rVV10 is typically 20 to 40% too narrow, by our tests, and can be under half the real one."]}, "run_times": {"this_property": ["r²SCAN+rVV10 single point with electric field gradients (3 atoms, 896 k-points): 17 s on 4 vCPUs (Intel Xeon)."]}}